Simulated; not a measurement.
{"series": "A molecule breaks one of a surface atom's bonds (the etchant: MeOH; the proton's relay: none; the surface: Ge(100)-(2×1), with one X on each dimer atom; the site: 1; the bond: to X; the atom's end groups: X; the atom's bonds to the solid: 3)", "what_changes": "the halogen X", "about": "These values are gathered from the members' own records, and the series may have further members that aren't given here. A pair of members is compared in the methods that have both. The methods disagree on it if two put it in opposite orders, each by more than any stated margin, and it's otherwise too close to tell if one is within that margin. Signs are counted likewise. A percentage is null where the mean size is within the margin. Agreement between methods doesn't show that they're right.", "quantities": [{"quantity": "the barrier from the lowest earlier minimum on the surface to the saddle, in eV", "methods_and_checks": ["Plane-wave PAW DFT on slabs in VASP 6.6.1, with no zero-point terms. A learned potential proposed the structures, r²SCAN+rVV10 converged them, and any other method is a single point on those. Where 17 saddles from the same search were set against experiments, mostly for small molecules on silicon and metals, r²SCAN+rVV10's energy from the gas was off by 0.38 eV on average (70% of their mean size), and too low in 16. Against seven measured activation energies of eliminations from silanes, halodisilanes and germanes in the gas, r²SCAN+rVV10 with zero-point terms was off by 0.18 eV on average (8%), and missed our mark on the changes between like reactions (0.28 eV off, or about 100% of their mean size). On those molecules ωB97M-V (7%) and CCSD(T) (5%) met our marks. The highest step of one atom's removal didn't predict the measured activation energies of eight whole etches of Si and SiO₂, and missed our mark. Three of those, all by halogens or their atoms, had a stage for which no path to a stable product was found, and the other five were off by 0.8 eV on average (about 80%). These checks, and any counts of repeated searches, are from calculations in our DFT code, another code. The quickest 26 of 28 steps that were searched afresh in both codes had the same sort of outcome, though in one a search found only a part of the path. Their r²SCAN+rVV10 barriers and other energies differed by a mean 0.018 eV (under 2%), and by at most 0.05 eV but for two reaction energies (0.13 and 0.28 eV), whose searches probably found different products. The other 2 weren't compared. RPBE has no dispersion term, so can put a state that dispersion binds, as it does a large adsorbed molecule, far too high. The methods' agreement is therefore also counted without it. A value “on a cluster” is a hybrid's on the slab, corrected to the named method on a cluster that is cut from it, and so isn't independent of that hybrid's."], "members": [{"member": "F", "r²SCAN+rVV10": 0.43, "CCSD(T) on a cluster": 0.54, "HSE06-D3(BJ)": 0.46, "rev-vdW-DF2": 0.3, "RPBE": 0.47, "ωB97M-V on a cluster": 0.48}, {"member": "Cl", "note": "Its own record lists a doubt. Its saddle is very loose, or another motion's.", "r²SCAN+rVV10": 0.7, "CCSD(T) on a cluster": 0.66, "HSE06-D3(BJ)": 0.7, "rev-vdW-DF2": 0.69, "RPBE": 0.72, "ωB97M-V on a cluster": 0.73}, {"member": "Br", "note": "Its own record lists a doubt. Its saddle is very loose, or another motion's.", "r²SCAN+rVV10": 1.0, "CCSD(T) on a cluster": 1.09, "HSE06-D3(BJ)": 1.11, "rev-vdW-DF2": 0.98, "RPBE": 1.54, "ωB97M-V on a cluster": 1.11}, {"member": "I", "note": "Its own record lists a doubt.", "r²SCAN+rVV10": 1.31, "CCSD(T) on a cluster": 1.5, "HSE06-D3(BJ)": 1.42, "rev-vdW-DF2": 1.15, "RPBE": 2.05, "ωB97M-V on a cluster": 1.4}], "agreement": {"margin": 0.03, "all methods but CCSD(T) on a cluster and RPBE and ωB97M-V on a cluster": {"on_each_member's_sign": {"agree": 4, "disagree": 0}, "on_each_pair's_order": {"agree": 6, "disagree": 0}}, "all methods": {"on_each_member's_sign": {"agree": 4, "disagree": 0}, "on_each_pair's_order": {"agree": 6, "disagree": 0}}, "HSE06-D3(BJ) against r²SCAN+rVV10": {"on_each_member's_sign": {"agree": 4, "disagree": 0}, "on_each_pair's_order": {"agree": 6, "disagree": 0}, "mean_difference": 0.0625, "mean_absolute_difference_as_percent_of_the_mean_size": 7.3, "mean_absolute_difference_in_changes_between_members_as_percent_of_their_mean_size": 13.9}, "rev-vdW-DF2 against r²SCAN+rVV10": {"on_each_member's_sign": {"agree": 4, "disagree": 0}, "on_each_pair's_order": {"agree": 6, "disagree": 0}, "mean_difference": -0.08, "mean_absolute_difference_as_percent_of_the_mean_size": 9.3, "mean_absolute_difference_in_changes_between_members_as_percent_of_their_mean_size": 19.0}, "CCSD(T) on a cluster against r²SCAN+rVV10": {"on_each_member's_sign": {"agree": 4, "disagree": 0}, "on_each_pair's_order": {"agree": 6, "disagree": 0}, "mean_difference": 0.0875, "mean_absolute_difference_as_percent_of_the_mean_size": 12.5, "mean_absolute_difference_in_changes_between_members_as_percent_of_their_mean_size": 24.1}, "RPBE against r²SCAN+rVV10": {"on_each_member's_sign": {"agree": 4, "disagree": 0}, "on_each_pair's_order": {"agree": 6, "disagree": 0}, "mean_difference": 0.335, "mean_absolute_difference_as_percent_of_the_mean_size": 39.0, "mean_absolute_difference_in_changes_between_members_as_percent_of_their_mean_size": 90.5}, "ωB97M-V on a cluster against r²SCAN+rVV10": {"on_each_member's_sign": {"agree": 4, "disagree": 0}, "on_each_pair's_order": {"agree": 6, "disagree": 0}, "mean_difference": 0.07, "mean_absolute_difference_as_percent_of_the_mean_size": 8.1, "mean_absolute_difference_in_changes_between_members_as_percent_of_their_mean_size": 9.5}}}, {"quantity": "the largest rise on the whole way from the reactants to the products, any desorption included, in eV", "methods_and_checks": ["Plane-wave PAW DFT on slabs in VASP 6.6.1, with no zero-point terms. A learned potential proposed the structures, r²SCAN+rVV10 converged them, and any other method is a single point on those. Where 17 saddles from the same search were set against experiments, mostly for small molecules on silicon and metals, r²SCAN+rVV10's energy from the gas was off by 0.38 eV on average (70% of their mean size), and too low in 16. Against seven measured activation energies of eliminations from silanes, halodisilanes and germanes in the gas, r²SCAN+rVV10 with zero-point terms was off by 0.18 eV on average (8%), and missed our mark on the changes between like reactions (0.28 eV off, or about 100% of their mean size). On those molecules ωB97M-V (7%) and CCSD(T) (5%) met our marks. The highest step of one atom's removal didn't predict the measured activation energies of eight whole etches of Si and SiO₂, and missed our mark. Three of those, all by halogens or their atoms, had a stage for which no path to a stable product was found, and the other five were off by 0.8 eV on average (about 80%). These checks, and any counts of repeated searches, are from calculations in our DFT code, another code. The quickest 26 of 28 steps that were searched afresh in both codes had the same sort of outcome, though in one a search found only a part of the path. Their r²SCAN+rVV10 barriers and other energies differed by a mean 0.018 eV (under 2%), and by at most 0.05 eV but for two reaction energies (0.13 and 0.28 eV), whose searches probably found different products. The other 2 weren't compared. RPBE has no dispersion term, so can put a state that dispersion binds, as it does a large adsorbed molecule, far too high. The methods' agreement is therefore also counted without it. A value “on a cluster” is a hybrid's on the slab, corrected to the named method on a cluster that is cut from it, and so isn't independent of that hybrid's."], "members": [{"member": "F", "r²SCAN+rVV10": 0.78, "CCSD(T) on a cluster": 0.56, "HSE06-D3(BJ)": 0.6, "rev-vdW-DF2": 0.64, "RPBE": 0.47, "ωB97M-V on a cluster": 0.68}, {"member": "Cl", "note": "Its own record lists a doubt.", "r²SCAN+rVV10": 0.84, "CCSD(T) on a cluster": 0.72, "HSE06-D3(BJ)": 0.83, "rev-vdW-DF2": 0.79, "RPBE": 1.1, "ωB97M-V on a cluster": 0.8}, {"member": "Br", "note": "Its own record lists a doubt. Its saddle is very loose, or another motion's.", "r²SCAN+rVV10": 1.0, "CCSD(T) on a cluster": 1.09, "HSE06-D3(BJ)": 1.11, "rev-vdW-DF2": 0.98, "RPBE": 1.61, "ωB97M-V on a cluster": 1.11}, {"member": "I", "note": "Its own record lists a doubt.", "r²SCAN+rVV10": 1.31, "CCSD(T) on a cluster": 1.5, "HSE06-D3(BJ)": 1.42, "rev-vdW-DF2": 1.15, "RPBE": 2.09, "ωB97M-V on a cluster": 1.4}], "agreement": {"margin": 0.03, "all methods but CCSD(T) on a cluster and RPBE and ωB97M-V on a cluster": {"on_each_member's_sign": {"agree": 4, "disagree": 0}, "on_each_pair's_order": {"agree": 6, "disagree": 0}}, "all methods": {"on_each_member's_sign": {"agree": 4, "disagree": 0}, "on_each_pair's_order": {"agree": 6, "disagree": 0}}, "HSE06-D3(BJ) against r²SCAN+rVV10": {"on_each_member's_sign": {"agree": 4, "disagree": 0}, "on_each_pair's_order": {"agree": 6, "disagree": 0}, "mean_difference": 0.0075, "mean_absolute_difference_as_percent_of_the_mean_size": 10.4, "mean_absolute_difference_in_changes_between_members_as_percent_of_their_mean_size": 56.6}, "rev-vdW-DF2 against r²SCAN+rVV10": {"on_each_member's_sign": {"agree": 4, "disagree": 0}, "on_each_pair's_order": {"agree": 6, "disagree": 0}, "mean_difference": -0.0925, "mean_absolute_difference_as_percent_of_the_mean_size": 9.4, "mean_absolute_difference_in_changes_between_members_as_percent_of_their_mean_size": 29.1}, "CCSD(T) on a cluster against r²SCAN+rVV10": {"on_each_member's_sign": {"agree": 4, "disagree": 0}, "on_each_pair's_order": {"agree": 6, "disagree": 0}, "mean_difference": -0.015, "mean_absolute_difference_as_percent_of_the_mean_size": 15.8, "mean_absolute_difference_in_changes_between_members_as_percent_of_their_mean_size": 82.3}, "RPBE against r²SCAN+rVV10": {"on_each_member's_sign": {"agree": 4, "disagree": 0}, "on_each_pair's_order": {"agree": 6, "disagree": 0}, "mean_difference": 0.335, "mean_absolute_difference_as_percent_of_the_mean_size": 49.9, "mean_absolute_difference_in_changes_between_members_as_percent_of_their_mean_size": 206.9}, "ωB97M-V on a cluster against r²SCAN+rVV10": {"on_each_member's_sign": {"agree": 4, "disagree": 0}, "on_each_pair's_order": {"agree": 6, "disagree": 0}, "mean_difference": 0.015, "mean_absolute_difference_as_percent_of_the_mean_size": 8.7, "mean_absolute_difference_in_changes_between_members_as_percent_of_their_mean_size": 43.4}}}, {"quantity": "the saddle's energy from the gas, in eV", "methods_and_checks": ["Plane-wave PAW DFT on slabs in VASP 6.6.1, with no zero-point terms. A learned potential proposed the structures, r²SCAN+rVV10 converged them, and any other method is a single point on those. Where 17 saddles from the same search were set against experiments, mostly for small molecules on silicon and metals, r²SCAN+rVV10's energy from the gas was off by 0.38 eV on average (70% of their mean size), and too low in 16. Against seven measured activation energies of eliminations from silanes, halodisilanes and germanes in the gas, r²SCAN+rVV10 with zero-point terms was off by 0.18 eV on average (8%), and missed our mark on the changes between like reactions (0.28 eV off, or about 100% of their mean size). On those molecules ωB97M-V (7%) and CCSD(T) (5%) met our marks. The highest step of one atom's removal didn't predict the measured activation energies of eight whole etches of Si and SiO₂, and missed our mark. Three of those, all by halogens or their atoms, had a stage for which no path to a stable product was found, and the other five were off by 0.8 eV on average (about 80%). These checks, and any counts of repeated searches, are from calculations in our DFT code, another code. The quickest 26 of 28 steps that were searched afresh in both codes had the same sort of outcome, though in one a search found only a part of the path. Their r²SCAN+rVV10 barriers and other energies differed by a mean 0.018 eV (under 2%), and by at most 0.05 eV but for two reaction energies (0.13 and 0.28 eV), whose searches probably found different products. The other 2 weren't compared. RPBE has no dispersion term, so can put a state that dispersion binds, as it does a large adsorbed molecule, far too high. The methods' agreement is therefore also counted without it. A value “on a cluster” is a hybrid's on the slab, corrected to the named method on a cluster that is cut from it, and so isn't independent of that hybrid's."], "members": [{"member": "F", "r²SCAN+rVV10": -0.37, "CCSD(T) on a cluster": -0.12, "HSE06-D3(BJ)": -0.19, "rev-vdW-DF2": -0.39, "RPBE": 0.36, "ωB97M-V on a cluster": -0.21}, {"member": "Cl", "note": "Its own record lists a doubt. Its saddle is very loose, or another motion's.", "r²SCAN+rVV10": 0.3, "CCSD(T) on a cluster": 0.36, "HSE06-D3(BJ)": 0.41, "rev-vdW-DF2": 0.32, "RPBE": 1.1, "ωB97M-V on a cluster": 0.4}, {"member": "Br", "note": "Its own record lists a doubt. Its saddle is very loose, or another motion's.", "r²SCAN+rVV10": 0.76, "CCSD(T) on a cluster": 0.88, "HSE06-D3(BJ)": 0.89, "rev-vdW-DF2": 0.78, "RPBE": 1.61, "ωB97M-V on a cluster": 0.9}, {"member": "I", "note": "Its own record lists a doubt.", "r²SCAN+rVV10": 1.04, "CCSD(T) on a cluster": 1.24, "HSE06-D3(BJ)": 1.14, "rev-vdW-DF2": 0.91, "RPBE": 2.09, "ωB97M-V on a cluster": 1.14}], "agreement": {"margin": 0.03, "all methods but CCSD(T) on a cluster and RPBE and ωB97M-V on a cluster": {"on_each_member's_sign": {"agree": 4, "disagree": 0}, "on_each_pair's_order": {"agree": 6, "disagree": 0}}, "all methods": {"on_each_member's_sign": {"agree": 3, "disagree": 1}, "on_each_pair's_order": {"agree": 6, "disagree": 0}}, "HSE06-D3(BJ) against r²SCAN+rVV10": {"on_each_member's_sign": {"agree": 4, "disagree": 0}, "on_each_pair's_order": {"agree": 6, "disagree": 0}, "mean_difference": 0.13, "mean_absolute_difference_as_percent_of_the_mean_size": 21.1, "mean_absolute_difference_in_changes_between_members_as_percent_of_their_mean_size": 5.5}, "rev-vdW-DF2 against r²SCAN+rVV10": {"on_each_member's_sign": {"agree": 4, "disagree": 0}, "on_each_pair's_order": {"agree": 6, "disagree": 0}, "mean_difference": -0.0275, "mean_absolute_difference_as_percent_of_the_mean_size": 7.7, "mean_absolute_difference_in_changes_between_members_as_percent_of_their_mean_size": 10.4}, "CCSD(T) on a cluster against r²SCAN+rVV10": {"on_each_member's_sign": {"agree": 4, "disagree": 0}, "on_each_pair's_order": {"agree": 6, "disagree": 0}, "mean_difference": 0.157, "mean_absolute_difference_as_percent_of_the_mean_size": 25.5, "mean_absolute_difference_in_changes_between_members_as_percent_of_their_mean_size": 13.9}, "RPBE against r²SCAN+rVV10": {"on_each_member's_sign": {"agree": 3, "disagree": 1}, "on_each_pair's_order": {"agree": 6, "disagree": 0}, "mean_difference": 0.857, "mean_absolute_difference_as_percent_of_the_mean_size": 138.9, "mean_absolute_difference_in_changes_between_members_as_percent_of_their_mean_size": 21.5}, "ωB97M-V on a cluster against r²SCAN+rVV10": {"on_each_member's_sign": {"agree": 4, "disagree": 0}, "on_each_pair's_order": {"agree": 6, "disagree": 0}, "mean_difference": 0.125, "mean_absolute_difference_as_percent_of_the_mean_size": 20.2, "mean_absolute_difference_in_changes_between_members_as_percent_of_their_mean_size": 4.7}}}, {"quantity": "the adsorption energy, in eV", "methods_and_checks": ["Plane-wave PAW DFT on slabs in VASP 6.6.1, with no zero-point terms. A learned potential proposed the structures, r²SCAN+rVV10 converged them, and any other method is a single point on those. Where 17 saddles from the same search were set against experiments, mostly for small molecules on silicon and metals, r²SCAN+rVV10's energy from the gas was off by 0.38 eV on average (70% of their mean size), and too low in 16. Against seven measured activation energies of eliminations from silanes, halodisilanes and germanes in the gas, r²SCAN+rVV10 with zero-point terms was off by 0.18 eV on average (8%), and missed our mark on the changes between like reactions (0.28 eV off, or about 100% of their mean size). On those molecules ωB97M-V (7%) and CCSD(T) (5%) met our marks. The highest step of one atom's removal didn't predict the measured activation energies of eight whole etches of Si and SiO₂, and missed our mark. Three of those, all by halogens or their atoms, had a stage for which no path to a stable product was found, and the other five were off by 0.8 eV on average (about 80%). These checks, and any counts of repeated searches, are from calculations in our DFT code, another code. The quickest 26 of 28 steps that were searched afresh in both codes had the same sort of outcome, though in one a search found only a part of the path. Their r²SCAN+rVV10 barriers and other energies differed by a mean 0.018 eV (under 2%), and by at most 0.05 eV but for two reaction energies (0.13 and 0.28 eV), whose searches probably found different products. The other 2 weren't compared. RPBE has no dispersion term, so can put a state that dispersion binds, as it does a large adsorbed molecule, far too high. The methods' agreement is therefore also counted without it. A value “on a cluster” is a hybrid's on the slab, corrected to the named method on a cluster that is cut from it, and so isn't independent of that hybrid's."], "members": [{"member": "F", "r²SCAN+rVV10": -0.8, "CCSD(T) on a cluster": -0.67, "HSE06-D3(BJ)": -0.64, "rev-vdW-DF2": -0.69, "RPBE": -0.1, "ωB97M-V on a cluster": -0.69}, {"member": "Cl", "note": "Its own record lists a doubt.", "r²SCAN+rVV10": -0.4, "CCSD(T) on a cluster": -0.3, "HSE06-D3(BJ)": -0.3, "rev-vdW-DF2": -0.37, "RPBE": 0.39, "ωB97M-V on a cluster": -0.33}, {"member": "Br", "note": "Its own record lists a doubt.", "r²SCAN+rVV10": -0.23, "CCSD(T) on a cluster": -0.21, "HSE06-D3(BJ)": -0.22, "rev-vdW-DF2": -0.2, "RPBE": 0.07, "ωB97M-V on a cluster": -0.21}, {"member": "I", "note": "Its own record lists a doubt.", "r²SCAN+rVV10": -0.27, "CCSD(T) on a cluster": -0.26, "HSE06-D3(BJ)": -0.27, "rev-vdW-DF2": -0.25, "RPBE": 0.05, "ωB97M-V on a cluster": -0.26}], "agreement": {"margin": 0.03, "all methods but CCSD(T) on a cluster and RPBE and ωB97M-V on a cluster": {"on_each_member's_sign": {"agree": 4, "disagree": 0}, "on_each_pair's_order": {"agree": 5, "disagree": 0, "too_close_to_tell": 1}}, "all methods": {"on_each_member's_sign": {"agree": 1, "disagree": 3}, "on_each_pair's_order": {"agree": 3, "disagree": 2, "too_close_to_tell": 1}}, "HSE06-D3(BJ) against r²SCAN+rVV10": {"on_each_member's_sign": {"agree": 4, "disagree": 0}, "on_each_pair's_order": {"agree": 5, "disagree": 0, "too_close_to_tell": 1}, "mean_difference": 0.0675, "mean_absolute_difference_as_percent_of_the_mean_size": 15.9, "mean_absolute_difference_in_changes_between_members_as_percent_of_their_mean_size": 31.0}, "rev-vdW-DF2 against r²SCAN+rVV10": {"on_each_member's_sign": {"agree": 4, "disagree": 0}, "on_each_pair's_order": {"agree": 6, "disagree": 0}, "mean_difference": 0.0475, "mean_absolute_difference_as_percent_of_the_mean_size": 11.2, "mean_absolute_difference_in_changes_between_members_as_percent_of_their_mean_size": 14.7}, "CCSD(T) on a cluster against r²SCAN+rVV10": {"on_each_member's_sign": {"agree": 4, "disagree": 0}, "on_each_pair's_order": {"agree": 6, "disagree": 0}, "mean_difference": 0.065, "mean_absolute_difference_as_percent_of_the_mean_size": 15.3, "mean_absolute_difference_in_changes_between_members_as_percent_of_their_mean_size": 23.9}, "RPBE against r²SCAN+rVV10": {"on_each_member's_sign": {"agree": 1, "disagree": 3}, "on_each_pair's_order": {"agree": 3, "disagree": 2, "too_close_to_tell": 1}, "mean_difference": 0.528, "mean_absolute_difference_as_percent_of_the_mean_size": 124.1, "mean_absolute_difference_in_changes_between_members_as_percent_of_their_mean_size": 100.5}, "ωB97M-V on a cluster against r²SCAN+rVV10": {"on_each_member's_sign": {"agree": 4, "disagree": 0}, "on_each_pair's_order": {"agree": 6, "disagree": 0}, "mean_difference": 0.0525, "mean_absolute_difference_as_percent_of_the_mean_size": 12.4, "mean_absolute_difference_in_changes_between_members_as_percent_of_their_mean_size": 19.0}}}, {"quantity": "the reaction energy, in eV", "methods_and_checks": ["Plane-wave PAW DFT on slabs in VASP 6.6.1, with no zero-point terms. A learned potential proposed the structures, r²SCAN+rVV10 converged them, and any other method is a single point on those. Where 17 saddles from the same search were set against experiments, mostly for small molecules on silicon and metals, r²SCAN+rVV10's energy from the gas was off by 0.38 eV on average (70% of their mean size), and too low in 16. Against seven measured activation energies of eliminations from silanes, halodisilanes and germanes in the gas, r²SCAN+rVV10 with zero-point terms was off by 0.18 eV on average (8%), and missed our mark on the changes between like reactions (0.28 eV off, or about 100% of their mean size). On those molecules ωB97M-V (7%) and CCSD(T) (5%) met our marks. The highest step of one atom's removal didn't predict the measured activation energies of eight whole etches of Si and SiO₂, and missed our mark. Three of those, all by halogens or their atoms, had a stage for which no path to a stable product was found, and the other five were off by 0.8 eV on average (about 80%). These checks, and any counts of repeated searches, are from calculations in our DFT code, another code. The quickest 26 of 28 steps that were searched afresh in both codes had the same sort of outcome, though in one a search found only a part of the path. Their r²SCAN+rVV10 barriers and other energies differed by a mean 0.018 eV (under 2%), and by at most 0.05 eV but for two reaction energies (0.13 and 0.28 eV), whose searches probably found different products. The other 2 weren't compared. RPBE has no dispersion term, so can put a state that dispersion binds, as it does a large adsorbed molecule, far too high. The methods' agreement is therefore also counted without it. A value “on a cluster” is a hybrid's on the slab, corrected to the named method on a cluster that is cut from it, and so isn't independent of that hybrid's."], "members": [{"member": "F", "r²SCAN+rVV10": -0.02, "CCSD(T) on a cluster": -0.11, "HSE06-D3(BJ)": -0.04, "rev-vdW-DF2": -0.05, "RPBE": 0.17, "ωB97M-V on a cluster": -0.02}, {"member": "Cl", "note": "Its own record lists a doubt.", "r²SCAN+rVV10": 0.44, "CCSD(T) on a cluster": 0.41, "HSE06-D3(BJ)": 0.53, "rev-vdW-DF2": 0.42, "RPBE": 0.57, "ωB97M-V on a cluster": 0.47}, {"member": "Br", "note": "Its own record lists a doubt.", "r²SCAN+rVV10": 0.65, "CCSD(T) on a cluster": 0.67, "HSE06-D3(BJ)": 0.8, "rev-vdW-DF2": 0.64, "RPBE": 0.72, "ωB97M-V on a cluster": 0.71}, {"member": "I", "note": "Its own record lists a doubt.", "r²SCAN+rVV10": 0.69, "CCSD(T) on a cluster": 0.83, "HSE06-D3(BJ)": 0.95, "rev-vdW-DF2": 0.73, "RPBE": 0.64, "ωB97M-V on a cluster": 0.84}], "agreement": {"margin": 0.03, "all methods but CCSD(T) on a cluster and RPBE and ωB97M-V on a cluster": {"on_each_member's_sign": {"agree": 3, "disagree": 0, "too_close_to_tell": 1}, "on_each_pair's_order": {"agree": 6, "disagree": 0}}, "all methods": {"on_each_member's_sign": {"agree": 3, "disagree": 1}, "on_each_pair's_order": {"agree": 5, "disagree": 1}}, "HSE06-D3(BJ) against r²SCAN+rVV10": {"on_each_member's_sign": {"agree": 3, "disagree": 0, "too_close_to_tell": 1}, "on_each_pair's_order": {"agree": 6, "disagree": 0}, "mean_difference": 0.12, "mean_absolute_difference_as_percent_of_the_mean_size": 28.9, "mean_absolute_difference_in_changes_between_members_as_percent_of_their_mean_size": 38.5}, "rev-vdW-DF2 against r²SCAN+rVV10": {"on_each_member's_sign": {"agree": 3, "disagree": 0, "too_close_to_tell": 1}, "on_each_pair's_order": {"agree": 6, "disagree": 0}, "mean_difference": -0.005, "mean_absolute_difference_as_percent_of_the_mean_size": 5.6, "mean_absolute_difference_in_changes_between_members_as_percent_of_their_mean_size": 9.4}, "CCSD(T) on a cluster against r²SCAN+rVV10": {"on_each_member's_sign": {"agree": 3, "disagree": 0, "too_close_to_tell": 1}, "on_each_pair's_order": {"agree": 6, "disagree": 0}, "mean_difference": 0.01, "mean_absolute_difference_as_percent_of_the_mean_size": 15.6, "mean_absolute_difference_in_changes_between_members_as_percent_of_their_mean_size": 31.6}, "RPBE against r²SCAN+rVV10": {"on_each_member's_sign": {"agree": 3, "disagree": 0, "too_close_to_tell": 1}, "on_each_pair's_order": {"agree": 5, "disagree": 1}, "mean_difference": 0.085, "mean_absolute_difference_as_percent_of_the_mean_size": 24.4, "mean_absolute_difference_in_changes_between_members_as_percent_of_their_mean_size": 33.3}, "ωB97M-V on a cluster against r²SCAN+rVV10": {"on_each_member's_sign": {"agree": 3, "disagree": 0, "too_close_to_tell": 1}, "on_each_pair's_order": {"agree": 6, "disagree": 0}, "mean_difference": 0.06, "mean_absolute_difference_as_percent_of_the_mean_size": 13.3, "mean_absolute_difference_in_changes_between_members_as_percent_of_their_mean_size": 20.5}}}]}